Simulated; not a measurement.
{"property": "segregation of a dopant, solute or vacancy to a planar fault", "host": "Rh", "host_structure": "fcc", "fault": "coherent twin boundary on (1 1 1)", "guest": "Hf on a site of Rh", "series": ["Guests on sites of Rh at the coherent twin boundary on (1 1 1) in fcc Rh"], "definition": "A segregation energy is that of the cell with the guest at a site, less that with it at the reference, 8.8 Å from the fault's middle. A negative one means that the fault binds the guest.", "method": "r²SCAN, with plane waves and PAW, in a fixed periodic cell of 192 sites, in which the faults lie 18 Å apart and the guest 9.3 Å from its images. The learned potential PET-MAD, which knows no charge, relaxed 15 starts, with the guest or its neighbours pushed off each site. r²SCAN relaxed every atom, from each ideal site, keeping each start's symmetry. The plane waves faded out smoothly about a cutoff of 450 eV, with Gaussian smearing of 0.2 eV, and energies are taken to zero width. It was relaxed on 4×4×1 k-points, and its energy is on 7×7×2. The DFT code's search for lower electronic states ran on each final structure, on the coarser mesh, and included magnetic ones. PBEsol and RPBE repeated the main sites as single points on r²SCAN's structures, at 360 and 360 eV. The structures were scaled by 0.995 for PBEsol and 1.014 for RPBE, which brings the pure host to that functional's own volume. There is no spin–orbit coupling, and no vibration or temperature. Neighbours are listed out to 3.28 Å, or to 1.22 times the nearest one's distance if that is more.", "known_errors": "No segregation energy has been checked directly. The changes that they imply in an intrinsic fault's energy missed their check against four measured alloys of Cu and Ag, with 5 to 10% of solute: all fell, as measured, but the median error was 75% (8 mJ/m²), and the three of Cu fell too far. Wider or longer cells, or denser k-meshes, moved the energies of ten substitutional solutes in nonmagnetic elemental metals by 0.005 eV (5%) on average, and at most by 0.02. Larger cells weren't tried in compounds. A search with three times the starts and no symmetry changed one of 13 cases drawn at random, none of them an interstitial, by over 0.01 eV. That was Ni in TiN, by 0.06, which can leave its site in several directions. A metal's expansion is an estimate, corrected by the finer mesh's stress and a guessed stiffness, and can differ by 0.05 Å from its relaxed structure's.", "segregation_energy_on_the_site_nearest_the_fault's_middle_eV": {"r2SCAN": -0.042, "PBEsol": -0.047, "RPBE": -0.039}, "agreement": "The methods agree on the sign. They span 0.008, or 19% of their mean size.", "lowest_site_near_the_fault": {"height_ang": -2.2, "segregation_energy_eV": {"r2SCAN": -0.138, "PBEsol": -0.123, "RPBE": -0.113}}, "sites": [{"height_ang": 0.0, "segregation_energy_eV": {"r2SCAN": -0.042, "PBEsol": -0.047, "RPBE": -0.039}, "r2SCAN": {"without_the_guest": {"stacking": "hexagonal", "neighbours_ang": "6 Rh at 2.688, 6 Rh at 2.693", "bader_charge_e": -0.01}, "neighbours_ang": "12 Rh at 2.713", "move_off_the_site_ang": 0.0, "bader_charge_e": 1.76, "segregation_on_the_coarser_mesh_eV": -0.039}}, {"height_ang": -2.2, "segregation_energy_eV": {"r2SCAN": -0.138, "PBEsol": -0.123, "RPBE": -0.113}, "r2SCAN": {"without_the_guest": {"stacking": "cubic", "neighbours_ang": "3 Rh at 2.682, 6 Rh at 2.688, 3 Rh at 2.693", "bader_charge_e": 0.01}, "neighbours_ang": "6 Rh at 2.703, 3 Rh at 2.711, 3 Rh at 2.742", "move_off_the_site_ang": 0.04, "bader_charge_e": 1.76, "segregation_on_the_coarser_mesh_eV": -0.153}}, {"height_ang": -4.39, "segregation_energy_eV": {"r2SCAN": 0.012}, "r2SCAN": {"without_the_guest": {"stacking": "cubic", "neighbours_ang": "3 Rh at 2.682, 9 Rh at 2.688", "bader_charge_e": 0.0}, "neighbours_ang": "6 Rh at 2.705, 6 Rh at 2.719", "move_off_the_site_ang": 0.01, "bader_charge_e": 1.76, "segregation_on_the_coarser_mesh_eV": 0.008}}, {"height_ang": -6.58, "segregation_energy_eV": {"r2SCAN": 0.017}, "r2SCAN": {"without_the_guest": {"stacking": "cubic", "neighbours_ang": "12 Rh at 2.688", "bader_charge_e": 0.0}, "neighbours_ang": "6 Rh at 2.705, 6 Rh at 2.723", "move_off_the_site_ang": 0.0, "bader_charge_e": 1.76, "segregation_on_the_coarser_mesh_eV": 0.008}}, {"height_ang": -8.78, "role": "the reference", "stands_at_eV": 0.0, "r2SCAN": {"without_the_guest": {"stacking": "cubic", "neighbours_ang": "12 Rh at 2.688", "bader_charge_e": 0.0}, "neighbours_ang": "6 Rh at 2.705, 6 Rh at 2.722", "move_off_the_site_ang": 0.0, "bader_charge_e": 1.76}}], "change_in_the_fault's_energy_for_each_percent_of_those_sites_mJ_per_m2": {"about": "It's an estimate for dilute guests spread at random, with no segregation. One part sums the energies on the 5 atomic planes of Rh nearest the fault, and is uncertain by about 2.2, from the reference alone. The other is from the fault's own stress, as each per cent changes the lattice by +0.135%, taken as alike along all axes.", "r2SCAN": -8.5, "its_parts": {"from_the_sites": -7.5, "from_the_lattice": -1.0}}, "relaxation_volume_at_the_reference_from_the_cell's_pressure_r2SCAN_ang3": 5.6, "clean_fault_r2SCAN": {"energy_mJ_per_m2": 118, "expansion_along_the_normal_ang": 0.0, "volume_for_each_site_ang3": 13.73}, "perfect_crystal_r2SCAN": {"space_group": "Fm-3m (225)", "unstrained_cell_to_which_the_indices_refer": {"a_ang": 3.801, "b_ang": 3.801, "c_ang": 3.801, "alpha": 90.0, "beta": 90.0, "gamma": 90.0}, "bulk_modulus_at_fixed_shape_and_sites_GPa": 281}, "structures_r2SCAN": {"about": "The atoms are those nearest the guest, in Å from it, with z along the fault's normal.", "cell_ang": [[8.063, -4.655, 0.0], [0.0, 9.311, 0.0], [0.0, 0.0, 35.118]], "at_a_height_of_0.0_ang": ["Hf 0.000 0.000 0.000", "Rh 1.355 2.350 0.000", "Rh 2.713 -0.002 0.000", "Rh -1.358 -2.349 0.000", "Rh 1.358 -2.349 0.000", "Rh -2.713 -0.002 0.000", "Rh -1.355 2.350 0.000", "Rh -1.355 0.782 -2.218", "Rh -1.355 0.782 2.218", "Rh 0.000 -1.565 -2.218", "Rh 0.000 -1.565 2.218", "Rh 1.355 0.782 -2.218", "Rh 1.355 0.782 2.218", "Rh -2.683 -1.549 -2.203", "Rh -2.683 -1.549 2.203", "Rh 2.683 -1.549 -2.203", "Rh 2.683 -1.549 2.203", "Rh 0.000 3.098 -2.203", "Rh 0.000 3.098 2.203", "Rh 4.031 2.328 0.000", "Rh 0.000 -4.655 0.000", "Rh -4.031 2.328 0.000", "Rh -1.343 -0.776 -4.396", "Rh -1.343 -0.776 4.396", "Rh 0.000 1.551 -4.396", "Rh 0.000 1.551 4.396", "Rh 1.343 -0.776 -4.396", "Rh 1.343 -0.776 4.396", "Rh -2.691 3.104 -2.210", "Rh -2.691 3.104 2.210"], "at_the_reference": ["Hf 0.000 0.000 0.000", "Rh 1.352 2.343 0.000", "Rh 2.705 0.000 0.000", "Rh -1.352 -2.343 0.000", "Rh 1.352 -2.343 0.000", "Rh -2.705 0.000 0.000", "Rh -1.352 2.343 0.000", "Rh 1.357 0.783 -2.226", "Rh -1.357 -0.783 2.226", "Rh 1.357 -0.783 2.226", "Rh 0.000 -1.567 -2.226", "Rh 0.000 1.567 2.226", "Rh -1.357 0.783 -2.226", "Rh 2.682 1.549 2.195", "Rh -2.682 -1.549 -2.195", "Rh 0.000 -3.097 2.195", "Rh 2.682 -1.549 -2.195", "Rh -2.682 1.549 2.195", "Rh 0.000 3.097 -2.195", "Rh 4.032 2.328 0.000", "Rh 0.000 4.655 0.000", "Rh 4.032 -2.328 0.000", "Rh 2.693 -3.105 2.203", "Rh 1.342 -3.884 -2.203", "Rh -1.342 3.884 2.203", "Rh -2.693 3.105 -2.203", "Rh 1.343 0.776 4.404", "Rh -1.343 -0.776 -4.404", "Rh 0.000 -1.551 4.404", "Rh 1.343 -0.776 -4.404"]}, "run_times": ["r²SCAN relaxation of the perfect crystal, in the DFT code (1 atoms): 13 s on 8 vCPUs (AMD EPYC).", "r²SCAN relaxation of a fault, with single points of it and of the perfect crystal, in the DFT code (16 atoms): 461 s on 16 vCPUs (AMD EPYC).", "a search of a guest's sites and forms on the learned potential PET-MAD (192 atoms): 70 s on 16 vCPUs (Intel Xeon).", "r²SCAN runs of the wide cell without a guest, in the DFT code, 2 runs (192 atoms): 157 to 958 s each on 16 vCPUs (AMD EPYC, Intel Xeon).", "r²SCAN relaxation and single point of a guest at one site, in the DFT code, 5 runs (192 atoms): 1,447 to 3,420 s each on 32 vCPUs (AMD EPYC, Intel Xeon).", "PBEsol search for the perfect crystal's volume, in the DFT code (1 atoms): 7 s on 8 vCPUs (AMD EPYC).", "PBEsol single points on r²SCAN's structures, in the DFT code, 3 runs (192 atoms): 1,006 to 7,714 s each on 16 vCPUs (AMD EPYC, Intel Xeon, Intel Xeon 6975P-C).", "RPBE search for the perfect crystal's volume, in the DFT code (1 atoms): 8 s on 8 vCPUs (AMD EPYC).", "RPBE single points on r²SCAN's structures, in the DFT code, 3 runs (192 atoms): 1,251 to 3,432 s each on 16 vCPUs (AMD EPYC 9755, Intel Xeon)."]}